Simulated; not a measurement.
{"formula": "BaNd2In2O7", "space_group": "P4_2/mnm", "property": "electric field gradients and quadrupole couplings", "method": {"name": "r²SCAN", "program": "our DFT code", "known_error": "In our tests on 74 crystals, 83 quadrupole couplings of various elements lay typically 10% from the measured ones, and within 25% four times in five, though small ones can be far off."}, "notes": ["The gradients are for atoms at rest. Vzz is the tensor's principal value of largest size. A coupling is the size of eQVzz/h, for the isotope's tabulated quadrupole moment Q (Stone, IAEA, INDC(NDS)-0833, 2021). A site's number counts its element's sites in the structure's order.", "Spin–orbit coupling is left out, which can move the gradients at and beside In. In our tests it moved some heavy elements' by next to nothing, and Bi's in Bi₂Se₃ by over half.", "Any hyperfine field from the 4f moments of Nd is left out.", "The remaining notes are on the crystal's structure and ground state.", "Nd is calculated as trivalent, with its 4f electrons held in the core, so their moment and levels are left out. Its PAW file is pslibrary's, regenerated with an added f projector that was set by agreement with VASP.", "The gap in r²SCAN is usually too narrow, but the 4f levels that are left out, above all Pr's and Tb's, can really lie inside a wide gap, and make the real one narrower still."], "values": {"sites": {"Ba": {"Vzz_1e21_V_per_m2": -14.5, "asymmetry": 0.35, "isotope": "137Ba", "quadrupole_coupling_size_MHz": 82.6, "highest_NQR_line_MHz": 42.2}, "Nd": {"Vzz_1e21_V_per_m2": null}, "In": {"Vzz_1e21_V_per_m2": 4.8, "asymmetry": 0.43, "Vzz_axis": "towards a neighbouring O", "isotope": "115In", "quadrupole_coupling_size_MHz": 89.6, "highest_NQR_line_MHz": 14.7}, "O1": {"Vzz_1e21_V_per_m2": 5.57, "asymmetry": 0.2, "isotope": "17O", "quadrupole_coupling_size_MHz": 3.45, "highest_NQR_line_MHz": 1.03}, "O2": {"Vzz_1e21_V_per_m2": 4.41, "asymmetry": 0.16, "isotope": "17O", "quadrupole_coupling_size_MHz": 2.73, "highest_NQR_line_MHz": 0.816}, "O3": {"Vzz_1e21_V_per_m2": 7.66, "asymmetry": 0.11, "isotope": "17O", "quadrupole_coupling_size_MHz": 4.74, "highest_NQR_line_MHz": 1.42}, "O4": {"Vzz_1e21_V_per_m2": 4.71, "asymmetry": 0.11, "isotope": "17O", "quadrupole_coupling_size_MHz": 2.91, "highest_NQR_line_MHz": 0.872}, "O5": {"Vzz_1e21_V_per_m2": -1.36, "asymmetry": 0.03, "isotope": "17O", "quadrupole_coupling_size_MHz": 0.84, "highest_NQR_line_MHz": 0.252}}}, "structure": {"cell": {"a": 5.913, "c": 20.53}, "sites": [["Ba", "4f", 0.2402, 0.2402, 0], ["Nd", "8j", 0.2219, 0.2219, 0.1852], ["In", "8j", 0.2411, 0.2411, 0.397], ["O", "4e", 0, 0, 0.0916], ["O", "4e", 0, 0, 0.3641], ["O", "4g", 0.2971, 0.7029, 0], ["O", "8h", 0, 0.5, 0.1169], ["O", "8j", 0.3194, 0.3194, 0.2887]], "relaxed_in": "r²SCAN", "starting_structure": "a calculated one from the Materials Project"}, "ground_state": {"method": "r²SCAN", "program": "our DFT code", "energy_above_hull_meV_per_atom": 0, "magnetic_order_without_4f_moments": "none"}, "notes_on_the_results": {"notes": ["In 10²¹ V/m², Vzz comes out as +8.65 (asymmetry 0.42) at Nd. That isn't given as a value, since the 4f electrons are frozen as a round shell, which leaves out their own gradient.", "By Löwdin's projections, In's p orbital along the axis of Vzz holds 0.43 electrons, and the two across it 0.43 each on average. These counts move charge from anions to cations, so they compare only between sites with like neighbours, and to about 0.03 electron. In our tests an imbalance of under 0.2 electron followed the gradient poorly."]}, "run_times": {"this_property": ["Our DFT code, r²SCAN single point with electric field gradients (48 atoms, 64 k-points): 22 s on 16 vCPUs (AMD EPYC).", "Our DFT code, r²SCAN single point (48 atoms, 64 k-points): 42 s on 16 vCPUs (AMD EPYC).", "Together these used 17 vCPU-minutes."]}}